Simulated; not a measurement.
{"formula": "YPd4CuZn2", "space_group": "R-3m", "property": "optical response and colour of a metal", "method": {"name": "r²SCAN", "program": "dft", "known_error": "In our tests on 21 metals, its reflectance near 633 nm missed the measured one by 4 percentage points in the median, but by 19 to 28 in copper, TiN and AuAl₂, and in an earlier test by 38 in VN."}, "notes": ["The spectrum is that of independent particles, without local fields or spin–orbit coupling. The free electrons' damping isn't calculated, but taken as 0.1 eV. The transitions between bands are smeared by 0.1 eV, and their lifetimes, which would smooth peaks and dips, are left out.", "A reflectance is a flat surface's at normal incidence, and the colour is that of its mirror reflection in daylight. They and ε are means over polarisations. The film is free-standing and has that mean ε, and the sunlight is AM1.5G. The sphere is far smaller than the wavelength, and a value for a range is a mean over photon energy.", "The lowest plasmon is taken as the first energy at which ε₁ rises through zero with an ε₂ under 2, or under 5 if that zero is sharp. The strongest peak of energy loss can lie far higher. Over 8 eV ε₁ often grazes zero, so the plasmon can be many eV wide, and another zero could have counted. Its energy hasn't been tested against measurement."], "values": {"unscreened_plasma_energy_of_free_electrons_eV": 4.98, "least_unscreened_plasma_energy_over_polarisations_eV": 3.82, "polarisation_of_plasmon_and_onset": "across c", "lowest_plasmon_eV": 11.15, "interband_onset_eV": null, "reflectance_percent": {"450 nm": 52, "550 nm": 55, "633 nm": 60, "650 nm": 62}, "permittivity_at_633_nm": {"ε1": -6.8, "ε2": 15}, "interband_ε2": {"0.5 eV": 76, "0.75 eV": 40, "1 eV": 28, "1.25 eV": 24, "1.5 eV": 19, "2 eV": 14, "3 eV": 10, "5 eV": 4.9}, "plasmonic_quality_−ε1/ε2_at_633_nm": 0.47, "colour_CIELAB": {"L*": 79, "a*": 2, "b*": 4, "C*": 5}, "sunlight_absorbed_by_an_opaque_piece_percent": 35, "daylight_through_a_10_nm_film_percent": 31, "width_of_hyperbolic_range_eV": 0.0, "absorption_of_a_small_sphere_in_water_um2_per_um3": {"400 to 700 nm": 21, "700 to 1350 nm": 5.0}, "mean_interband_ε2_from_800_to_2500_nm": 33}, "structure": {"cell": {"a": 4.316, "c": 23.608}, "sites": [["Y", "3a", 0, 0, 0], ["Pd", "6c", 0, 0, 0.1271], ["Pd", "6c", 0, 0, 0.3945], ["Cu", "3b", 0, 0, 0.5], ["Zn", "6c", 0, 0, 0.2397]], "relaxed_in": "r²SCAN", "starting_structure": "a calculated one from the Alexandria database"}, "ground_state": {"method": "r²SCAN", "program": "dft", "energy_above_hull_meV_per_atom": 94, "magnetic_order": "none"}, "notes_on_the_results": {"notes": ["The free electrons' plasma energy is 4.98 eV (5.5 across c and 3.8 along c). The plasmon is given for light polarised across c, where the crystal conducts best. That polarisation's ε₁ first rises through zero at 7.28 eV, but with an ε₂ of 3.2 that is too damped to count as a plasmon. With such a loss a zero counts only if its width is under a fifth of its energy, and this one's width is more than that energy. The lowest zero that is sharp, or has little loss, is the plasmon at 11.15 eV.", "For light polarised across c, the ε₂ of the transitions between bands is already over 1 at 0.3 eV, the lowest energy that is looked at, so no onset is given. A clear window, in which it stays under 1 just above the plasmon, is looked for only where the plasmon lies under 5 eV.", "The absorption of a small sphere of it in water has no strong, clear peak between 0.5 and 5 eV, but rises to 99 μm² per μm³ by 5 eV. The sphere's plasmon needs ε₁ near −3.5 and a small ε₂.", "From 5.92 eV to 7.28 eV, ε₁ is negative for one polarisation and positive for another, and that is the widest of several such stretches. But to count as hyperbolic it has to be larger in size than ε₂ in both, and no such range is 0.05 eV wide. Within that stretch it comes nearest at 6.03 eV, where ε is −0.40 + 3.6i across c and 0.36 + 3.4i along c."]}, "run_times": {"this_property": ["r²SCAN single point with independent-particle optics (8 atoms, 500 k-points, 129 bands, k·p interpolation between the k-points): 2.0 min on 4 vCPUs (Intel Xeon)."]}}